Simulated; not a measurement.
{"material": "LuB₂ on Si(001)", "family": "metallic compounds on silicon and germanium", "design": {"semiconductor": "Si", "face": "(001)", "contact": "LuB2"}, "name": "LuB₂ on Si(001)", "semiconductor": "Si", "semiconductor_face": "(001)", "contact": "LuB2", "contact_structure": "relaxed from COD 1510749", "contact_space_group": "P6/mmm", "spin": "none, so any magnetic order is left out", "terminating_element": null, "segregated_element": null, "method": "Periodic cells of alternating semiconductor and contact, each with two interfaces and its own orientation of the contact, which takes the strain. The learned potential PET-MAD chose each cell's endings and arrangement. Our DFT code then relaxed all but the semiconductor's middle in r²SCAN (PAW, 480 eV). A barrier joins r²SCAN's Fermi level to the bulk's HSE06 band edges through the electrostatic potential in that middle, with spin–orbit coupling in the valence edge. It and the interface energy are means of the cell's two interfaces. The interface energy is against the bulk semiconductor and the strained contact, whose strain energy is the learned potential's, at the chemical potentials given, which are in the middle of any range that is left free, and against the pure element for any added atoms. That with no reservoir has each cell at the potentials that favour it least, of those that the two crystals allow. A relaxation has settled once its forces are under 0.12 eV/Å and the next step promises under 0.03 eV, or once they are under 0.35 eV/Å and two steps have gained under 0.03 eV.", "check_against_measurements": {"summary": "This method failed its comparison with measurements on such contacts. Against published barriers of 12 compound contacts on Si and Ge, half of them sputtered nitrides and most with one reading, it was 0.30 eV off (root mean square). The difference between two contacts was 0.36 eV off, which is worse than the 0.26 eV of predicting none, and had the right sign in only 7 of 18 pairs that differ by 0.2 eV or more. Three of the nitrides, including the worst miss, had an amorphous layer at the interface, which the calculation lacks, but it fails without them too. SiGe and interface energies are unchecked. So these values are this method's, and aren't known to be a real contact's.", "properties": {}}, "known_limit": "Where our DFT code holds a lanthanide's 4f shell in the core, it uses pslibrary's PAW files with an added f projector. That projector was set by agreement with VASP, so a repeat in VASP isn't wholly independent.", "notes": ["with one cell, the barrier is that of the arrangement found, and another search could give a different one", "the 4f electrons of Lu are held in the core, as for a trivalent atom", "every interface is clean and at 0 K; the search lets the outer 3 to 4 Å of each crystal mix, which for a reactive metal can take up most or all of the contact, as that may be only 11 Å thick", "the search is short and can miss the lowest arrangement, and the barriers have no image lowering or band bending", "the k-mesh is shifted to leave out the zone's centre, so states at a band's very edge aren't sampled; a negative barrier means that the Fermi level lies in the band, and its size is rough", "VASP supplied the band edges' small steps from the k-mesh to the true extrema, and the spin–orbit shift"], "electron_barrier_eV": 0.43, "hole_barrier_eV": 0.69, "hse06_band_gap_eV": 1.12, "interface_energy_J_per_m2": 1.34, "interface_energy_with_no_reservoir_J_per_m2": 2.41, "values_are": "means over the cells", "cells_without_a_result": 0, "barrier_standard_error_eV": 0.14, "barrier_standard_error_is": "from the 0.14 eV by which such a contact's cells usually scatter", "chemical_potentials_against_the_elements_eV": {"Si": 0.0, "Lu": -1.19, "B": -0.59}, "cells": [{"contact_face": "(0001)", "contact_strains_percent": [1.0, -2.9], "area_angstrom2": 44.4, "formula": "B30Lu20Si48", "electron_barrier_eV": 0.43, "hole_barrier_eV": 0.69, "interface_energy_J_per_m2": 1.34, "k_mesh": [6, 4, 1], "largest_force_eV_per_angstrom": 0.094, "relaxation_settled": true, "thickest_mixed_layer_angstrom": 0.0, "contact_atoms": 50, "contact_atoms_over_3.6_angstrom_from_the_semiconductors": 40, "structure_from_the_learned_potential": {"lattice_angstrom": [[3.846, 3.846, 0.0], [-7.693, 3.846, 0.0], [1.528, -3.465, 35.694]], "species": ["B", "B", "B", "B", "B", "B", "B", "B", "B", "B", "Lu", "Lu", "Lu", "Lu", "Lu", "Si", "Si", "Si", "Si", "Si", "Si", "Si", "Si", "Si", "Si", "Si", "Si", "Si", "Si", "Si", "Si", "Si", "Si", "Si", "Si", "Si", "Si", "Si", "Si", "Si", "Si", "Si", "Si", "Si", "Si", "Si", "Si", "Si", "Si", "Si", "Si", "Si", "Si", "Si", "Si", "Si", "Si", "Si", "Si", "Si", "Si", "Si", "Si", "Lu", "Lu", "Lu", "Lu", "Lu", "B", "B", "B", "B", "B", "B", "B", "B", "B", "B", "Lu", "Lu", "Lu", "Lu", "Lu", "B", "B", "B", "B", "B", "B", "B", "B", "B", "B", "Lu", "Lu", "Lu", "Lu", "Lu"], "cartesian_positions_angstrom": [[0.504, 2.04, -14.176], [-0.511, 5.707, -14.173], [-1.309, 2.56, -14.171], [-2.545, 1.34, -14.173], [1.808, 3.328, -14.159], [-1.816, 4.42, -14.155], [-3.596, 4.912, -14.142], [-4.1, 6.681, -14.144], [-6.691, 4.114, -14.129], [-4.854, 3.632, -14.127], [-0.003, 3.875, -12.571], [-5.451, 5.439, -12.313], [-2.245, 6.162, -12.302], [-3.068, 3.152, -12.287], [-0.782, 0.752, -12.289], [-3.842, 5.739, -10.171], [0.041, 2.578, -10.153], [-0.025, 5.153, -10.147], [-1.912, 1.932, -8.888], [1.933, 1.954, -8.843], [-1.924, 5.749, -8.839], [-5.77, 3.853, -7.506], [1.977, 3.872, -7.481], [-1.97, 3.832, -7.478], [-3.869, 3.848, -6.112], [3.872, 3.847, -6.112], [0.003, 3.848, -6.147], [-3.846, 5.77, -4.76], [0.0, 1.923, -4.76], [0.0, 5.77, -4.76], [-1.923, 1.923, -3.4], [-1.923, 5.77, -3.4], [1.923, 1.923, -3.4], [-1.923, 3.846, -2.04], [-5.77, 3.846, -2.04], [1.923, 3.846, -2.04], [3.846, 3.846, -0.68], [0.0, 3.846, -0.68], [-3.846, 3.846, -0.68], [0.0, 1.923, 0.68], [0.0, 5.77, 0.68], [-3.846, 5.77, 0.68], [-1.923, 5.77, 2.04], [1.923, 1.923, 2.04], [-1.923, 1.923, 2.04], [-5.77, 3.846, 3.4], [1.923, 3.846, 3.4], [-1.923, 3.846, 3.4], [0.0, 3.846, 4.76], [-3.846, 3.846, 4.76], [0.0, 0.0, 4.76], [-0.0, 5.769, 6.146], [-3.875, 5.77, 6.111], [0.022, 1.922, 6.11], [-1.976, 5.748, 7.473], [-1.872, 1.939, 7.48], [1.917, 1.923, 7.506], [-5.781, 3.814, 8.836], [1.927, 3.869, 8.845], [-1.921, 3.847, 8.884], [-3.881, 3.223, 10.143], [0.032, 4.494, 10.148], [-3.848, 7.632, 10.176], [-0.795, 2.673, 12.289], [-3.081, 5.069, 12.287], [-6.102, 4.234, 12.306], [2.229, 3.512, 12.31], [-3.861, 1.946, 12.569], [-4.862, 5.554, 14.116], [0.99, 2.188, 14.124], [-0.265, 0.908, 14.136], [-3.606, 6.831, 14.138], [-1.827, 6.339, 14.149], [-2.049, 1.401, 14.152], [-2.555, 3.26, 14.165], [-1.321, 4.478, 14.166], [-4.368, 3.779, 14.168], [0.493, 3.959, 14.169], [-6.167, 4.262, 15.996], [-3.091, 5.034, 16.007], [-0.783, 2.709, 16.008], [2.295, 3.483, 15.996], [-3.86, 1.947, 16.013], [-1.803, 6.31, 17.844], [-2.573, 3.231, 17.845], [-0.264, 0.925, 17.843], [-4.881, 5.542, 17.842], [0.504, 4.001, 17.845], [-4.376, 3.736, 17.845], [-1.298, 4.504, 17.846], [1.009, 2.2, 17.844], [-3.606, 6.816, 17.844], [-2.068, 1.429, 17.846], [-6.168, 4.258, 19.679], [-3.091, 5.018, 19.685], [-0.782, 2.723, 19.698], [2.294, 3.497, 19.686], [-3.86, 1.944, 19.696]]}, "structure_relaxed_in_r2scan": {"lattice_angstrom": [[3.846, 3.846, 0.0], [-7.693, 3.846, 0.0], [1.53, -3.465, 35.872]], "species": ["B", "B", "B", "B", "B", "B", "B", "B", "B", "B", "Lu", "Lu", "Lu", "Lu", "Lu", "Si", "Si", "Si", "Si", "Si", "Si", "Si", "Si", "Si", "Si", "Si", "Si", "Si", "Si", "Si", "Si", "Si", "Si", "Si", "Si", "Si", "Si", "Si", "Si", "Si", "Si", "Si", "Si", "Si", "Si", "Si", "Si", "Si", "Si", "Si", "Si", "Si", "Si", "Si", "Si", "Si", "Si", "Si", "Si", "Si", "Si", "Si", "Si", "Lu", "Lu", "Lu", "Lu", "Lu", "B", "B", "B", "B", "B", "B", "B", "B", "B", "B", "Lu", "Lu", "Lu", "Lu", "Lu", "B", "B", "B", "B", "B", "B", "B", "B", "B", "B", "Lu", "Lu", "Lu", "Lu", "Lu"], "cartesian_positions_angstrom": [[0.501, 2.044, -14.227], [-0.508, 5.687, -14.226], [-1.302, 2.564, -14.21], [-2.553, 1.32, -14.22], [1.805, 3.34, -14.208], [-1.813, 4.394, -14.208], [-3.598, 4.9, -14.207], [-4.103, 6.681, -14.204], [-6.686, 4.11, -14.19], [-4.861, 3.623, -14.19], [-0.005, 3.865, -12.58], [-5.434, 5.423, -12.407], [-2.266, 6.159, -12.406], [-3.092, 3.132, -12.363], [-0.762, 0.754, -12.362], [-3.842, 5.753, -10.192], [0.027, 2.587, -10.115], [-0.013, 5.131, -10.111], [-1.914, 1.928, -8.857], [1.943, 1.964, -8.839], [-1.935, 5.731, -8.836], [-5.77, 3.849, -7.515], [1.983, 3.866, -7.461], [-1.974, 3.832, -7.457], [-3.878, 3.848, -6.107], [3.881, 3.845, -6.105], [0.004, 3.847, -6.144], [-3.846, 5.77, -4.76], [0.0, 1.923, -4.76], [0.0, 5.77, -4.76], [-1.923, 1.923, -3.4], [-1.923, 5.77, -3.4], [1.923, 1.923, -3.4], [-1.923, 3.846, -2.04], [-5.77, 3.846, -2.04], [1.923, 3.846, -2.04], [3.846, 3.846, -0.68], [0.0, 3.846, -0.68], [-3.846, 3.846, -0.68], [0.0, 1.923, 0.68], [0.0, 5.77, 0.68], [-3.846, 5.77, 0.68], [-1.923, 5.77, 2.04], [1.923, 1.923, 2.04], [-1.923, 1.923, 2.04], [-5.77, 3.846, 3.4], [1.923, 3.846, 3.4], [-1.923, 3.846, 3.4], [0.0, 3.846, 4.76], [-3.846, 3.846, 4.76], [0.0, 0.0, 4.76], [-0.001, 5.771, 6.141], [-3.878, 5.772, 6.103], [0.034, 1.922, 6.103], [-1.978, 5.758, 7.457], [-1.869, 1.946, 7.452], [1.925, 1.929, 7.508], [-5.785, 3.816, 8.831], [1.939, 3.893, 8.828], [-1.921, 3.851, 8.85], [-3.864, 3.202, 10.1], [0.022, 4.507, 10.102], [-3.848, 7.734, 10.18], [-0.772, 2.67, 12.342], [-3.101, 5.05, 12.345], [-6.121, 4.226, 12.394], [2.248, 3.49, 12.382], [-3.859, 1.937, 12.564], [-4.87, 5.542, 14.172], [0.998, 2.181, 14.167], [-0.266, 0.904, 14.187], [-3.608, 6.817, 14.184], [-1.821, 6.31, 14.191], [-2.05, 1.41, 14.186], [-2.56, 3.239, 14.193], [-1.31, 4.483, 14.198], [-4.363, 3.76, 14.207], [0.491, 3.962, 14.206], [-6.161, 4.25, 16.07], [-3.089, 5.023, 16.079], [-0.784, 2.7, 16.077], [2.291, 3.474, 16.07], [-3.86, 1.938, 16.083], [-1.804, 6.304, 17.92], [-2.572, 3.224, 17.918], [-0.265, 0.918, 17.93], [-4.879, 5.534, 17.923], [0.506, 3.993, 17.931], [-4.375, 3.729, 17.927], [-1.3, 4.498, 17.925], [1.008, 2.193, 17.916], [-3.607, 6.809, 17.931], [-2.067, 1.422, 17.917], [-6.166, 4.247, 19.766], [-3.09, 5.01, 19.771], [-0.777, 2.712, 19.779], [2.298, 3.486, 19.772], [-3.864, 1.936, 19.779]]}}], "notes_on_the_results": {"notes": ["the search could add or remove atoms at the chemical potentials given, as if from a reservoir, and the interface energy includes what that gained; had the two crystals been their only source, with pure elements left over, the same cells would give 2.41 J/m², or less if those elements reacted in turn"]}, "run_times": ["structure search with the learned potential PET-MAD, 3 runs (98 to 170 atoms): 666 to 1,230 s each on 16 vCPUs (AMD EPYC).", "r²SCAN relaxation in our DFT code (98 atoms): 174 s on 16 vCPUs (AMD EPYC).", "r²SCAN single point in our DFT code (98 atoms): 139 s on 16 vCPUs (AMD EPYC)."]}